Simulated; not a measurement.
{"material": "amorphous Al₇₄Si₂₆ oxynitride with 43% N", "nominal_atomic_percent": {"Al": 31.6, "N": 24.64, "O": 32.66, "Si": 11.1}, "how_its_cells_were_made": "The learned potential PET-MAD-S 1.6 cooled 6 melts of about 100 atoms (starting temperature 3500 to 4300 K) at 77 to 94 K/ps, with its pressure corrected to DFT's, to 45% of their starting temperature, and then to 300 K in a few ps. VASP, in r²SCAN+rVV10 without spin, then relaxed each glass's atoms and volume at 0 K. Springs kept the hot anions from pairing. So fast a quench leaves more disorder than a real glass has, and the composition may really crystallise or unmix.", "cell": "Number 1 of 6. One cell's values scatter about the glass's.", "atoms_in_the_cell": {"Al": 33, "N": 25, "O": 34, "Si": 11}, "structure": {"method": "A learned potential's quench, last relaxed in r²SCAN+rVV10 by our DFT code.", "cubic_cell_side_angstrom": 10.44, "positions_angstrom": {"Al": [[6.37, 8.0, 2.18], [8.01, 6.9, 8.92], [9.18, 7.93, 0.73], [1.82, 4.21, 7.45], [0.28, 0.23, 0.42], [4.41, 3.99, 9.34], [3.87, 8.82, 8.17], [0.82, 8.79, 2.73], [8.8, 8.61, 3.97], [1.08, 3.56, 3.21], [3.97, 10.42, 6.0], [2.93, 1.78, 8.0], [3.8, 5.84, 6.07], [8.75, 0.81, 5.83], [1.76, 2.84, 0.18], [7.86, 0.16, 2.42], [5.81, 7.96, 5.05], [0.49, 6.06, 5.01], [5.82, 1.71, 9.61], [8.49, 0.88, 8.73], [1.98, 7.89, 0.62], [0.26, 7.13, 7.8], [8.15, 6.27, 5.94], [8.51, 3.5, 4.21], [5.99, 2.12, 4.16], [8.2, 5.57, 2.55], [2.52, 6.36, 3.35], [0.9, 10.26, 7.8], [0.49, 2.54, 5.88], [1.05, 9.29, 5.36], [3.09, 6.38, 8.76], [6.74, 9.1, 7.31], [3.58, 9.05, 3.41]], "N": [[0.37, 8.87, 0.92], [2.47, 8.01, 2.47], [2.26, 2.44, 6.41], [10.2, 2.56, 4.12], [7.36, 2.52, 8.28], [7.15, 0.4, 9.9], [1.84, 6.01, 0.69], [0.45, 3.65, 1.34], [6.28, 0.98, 2.75], [9.4, 1.19, 1.75], [9.43, 6.23, 1.4], [2.56, 2.51, 3.46], [8.12, 8.75, 2.23], [10.25, 0.45, 9.11], [5.37, 9.3, 6.18], [2.95, 10.41, 7.67], [6.53, 6.21, 2.49], [0.1, 8.06, 4.28], [1.09, 0.12, 3.33], [3.9, 5.46, 2.55], [1.78, 1.2, 0.92], [5.49, 9.21, 1.08], [7.49, 2.29, 5.28], [8.83, 0.06, 4.14], [0.94, 5.37, 3.26]], "O": [[3.29, 3.72, 0.39], [8.68, 3.09, 10.35], [7.52, 8.06, 10.18], [8.67, 5.3, 4.33], [3.71, 0.19, 2.61], [7.59, 7.73, 4.93], [2.84, 9.49, 4.98], [4.27, 5.75, 10.04], [7.66, 5.28, 9.26], [0.74, 4.38, 5.98], [4.49, 2.36, 8.54], [5.93, 3.84, 3.72], [2.86, 8.06, 9.52], [8.37, 3.7, 2.41], [8.03, 10.35, 7.2], [4.49, 1.59, 5.16], [3.58, 4.76, 7.83], [5.21, 8.48, 3.52], [7.67, 4.69, 6.6], [3.76, 4.25, 5.24], [5.59, 9.01, 8.76], [1.75, 2.95, 8.84], [0.93, 8.61, 7.1], [5.99, 3.52, 10.17], [5.22, 6.24, 4.95], [7.39, 7.4, 7.37], [4.7, 1.24, 0.42], [9.39, 2.4, 6.8], [3.88, 7.19, 7.36], [2.36, 6.5, 5.15], [1.46, 5.88, 8.16], [0.27, 0.4, 6.12], [9.83, 6.53, 6.4], [9.67, 7.36, 9.18]], "Si": [[3.25, 2.76, 5.04], [10.07, 0.98, 3.4], [9.33, 2.88, 1.35], [7.83, 3.11, 6.77], [6.44, 9.34, 10.15], [5.14, 0.36, 1.67], [2.29, 1.09, 2.52], [7.47, 3.75, 9.49], [0.46, 5.45, 1.55], [5.39, 5.34, 3.39], [3.39, 5.29, 0.96]]}}, "density": {"method": "The volume that VASP's r²SCAN+rVV10 gave after the learned potential's quench.", "known_error": "It was 4% from the measured density (root mean square) in 45 oxide glasses and dense films.", "g_per_cm3": 3.05}, "thermal_conductivity": {"method": "Calculated by the harmonic theory of Allen and Feldman, in r²SCAN+rVV10 without spin, by our plane-wave PAW DFT code. That relaxed the cell's atoms again at its volume, to 0.003 eV/Å, and found its force constants by perturbation theory, at 500 eV and Γ. They were interpolated to 4×4×4 wavevectors, with the long-ranged forces of the Born charges. A mode's diffusivity sums its couplings to the others by the heat flux, and we gave that sum's delta function a Gaussian's standard deviation of 1.6 meV, which is four spacings of the lower half of the modes. The modes have Bose–Einstein statistics, and the structure is frozen at every temperature. Anharmonicity, the long free paths of sound waves, any electrons' heat and a film's interfaces are left out.", "known_error": "It usually reads low, and it failed its check on films. For about 55 bulk oxide glasses at room temperature, it gave a median 0.8 of the measured value, and 0.65 to 1.1 for eight in ten. About a quarter of those were measured as diffusivities, which we multiplied by our own heat capacities. For 19 oxide and nitride films the median was 0.8 too, but that range was 0.5 to 1.6, and it predicted the changes between one laboratory's films no better than assuming none. In–Zn and In–Ga–Zn oxides read 0.45 to 0.75, and no oxide of Hf or Zr could be checked. Other temperatures are nearly unchecked, and the cold values can be much lower still, as Si₃N₄'s was at 100 K.", "cautions": ["Some of these results are doubtful; see the notes after them."], "at_300_k_w_per_m_k": 1.44, "along_x_y_and_z_at_300_k_w_per_m_k": [1.38, 1.48, 1.46], "by_temperature_w_per_m_k": {"100 K": 0.542, "150 K": 0.87, "200 K": 1.12, "250 K": 1.3, "300 K": 1.44, "400 K": 1.61, "500 K": 1.72, "600 K": 1.78}, "notes_on_the_results": {"cautions": ["In this cell, halving or doubling the Gaussian changes the value at 100 K by 13%."]}}, "dielectric_response": {"method": "Perturbation theory in r²SCAN+rVV10 by our DFT code, on a shifted 2×2×2 mesh, with the ions' part from the harmonic modes at Γ. One soft mode can dominate that part in a cell.", "known_error": "These weren't themselves checked against measurements. In 356 oxide cells both constants were a median 2% above those of a method in VASP, whose static constant erred by about 25% against measured oxides. That one was 1.6 to 1.8 times too high for five of nine films with much La or Zr, and only 0.4 to 0.6 of the four highest measured constants, those of Nb₂O₅, SrTa₂O₆, LaLuO₃ and a bismuth borate.", "electronic_dielectric_constant": 3.32, "static_dielectric_constant": 8.35, "mean_born_charges_e": {"Al": 2.73, "N": -2.28, "O": -1.98, "Si": 3.07}}, "run_times": ["r²SCAN+rVV10 relaxation, perturbation theory with a field and Allen–Feldman sums in our DFT code (103 atoms): 365 s on 16 vCPUs (AMD EPYC)."]}